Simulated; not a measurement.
{"about": "The threshold displacement energy is the least kinetic energy that one atom of a crystal has to be given for a defect to be left behind. It decides which ions and electrons damage the crystal in plasma etching, ion implantation and electron microscopy, and it depends strongly on the direction of the kick. This record gathers one atom's thresholds in all the directions that were calculated, each of which has a record of its own. Simulators of implantation and radiation damage take the mean over directions. The damage may be among any of the crystal's elements, and not only the struck one.", "case": "O, bonded to 6 Mg, in MgO (rock salt structure)", "method": "Born–Oppenheimer molecular dynamics in r²SCAN, in VASP (plane waves to 400 eV, the PAW files Mg, O_GW_new, the Γ point alone, no spin, and Gaussian smearing of 0.1 eV), in a cell of 184 atoms at the lattice constants of r²SCAN. One atom of the relaxed crystal is given the kick, and our own velocity Verlet integrator moves the atoms on VASP's forces. Friction on the half of the atoms that lie farthest from the kick stands in for the rest of the crystal. A trajectory ends once every atom is back on a site of its own element, though not necessarily its first one, or once the damage has stopped changing. What is left is then relaxed, and counts as damage if an atom is still out of place and the cell lies over 0.5 eV above the perfect one. The kick is raised in strides of 20%, or more while no atom gets far, and the first stride that leaves damage is halved. Where an atom first went over 1.8 bonds and came back, at under two thirds of the threshold, the kicks 9.5% on either side are tried too.", "limits": "The nuclei are classical and start at rest, with no thermal or zero-point motion, which would blur the threshold. The electrons stay in their lowest state without spin, so excited states and doping play no part. The cell as a whole is neutral, though a vacancy and an interstitial in it can take opposite charges. Damage counts as lasting if it's still there at the end, however small the barrier to its healing, so much of it may not survive at room temperature. A stronger kick doesn't always leave more damage, and a narrow window of damage can be missed between the kicks that were tried, or below them.", "tests_of_the_method": "The cell's size, the friction and the rules for ending a trajectory were tested without DFT, on 180 thresholds in eight classical models of Si, diamond, SiC, GaN, CdTe, quartz and MgO, against longer runs in cells of about 4,000 atoms with no friction, and with the damage relaxed in both. Of the thresholds for any damage, 60% were the same and 86% within 20%, but 8% differed by over a factor of 1.5, and those for a vacancy and an interstitial did about as well. In the same models a search in steps of 9.5% found a lower window of damage in a tenth of the cases, a median 30% lower. The PAW files' errors at short range are from two free atoms' energy in r²SCAN, in VASP at 400 eV, less that with all electrons, in PySCF. Of 24 relaxed vacancy–interstitial pairs that were drawn at random (in Al2O3, AlN, GaAs, Ge, MgO, Si3N4, SiC, SiGe, SiO2), and run for 0.5 ps at about 250 K, 24 lasted. ", "lab_check": "In oxides this method missed its check against measurements. It sets r²SCAN's least threshold for a vacancy and an interstitial, over 10 to 16 directions, against one study's least threshold for each atom, as measured by irradiation with electrons: Al in Al2O3, 16.4 against 18 eV (−9%, Radiation Effects 74, 181 (1983)); O in Al2O3, 21.6 against 76 eV (−72%, Radiation Effects 74, 181 (1983)); O in MgO, 19.7 against 49 eV (−60%, J. Chem. Phys. 90, 807 (1989)). Other measurements for O in Al2O3 run from 40 to 90 eV. The median error is 60%, against a pass mark of 25%. Of the 3 pairs whose measured values differ by a factor of 1.5 or more, 3 are in the right order, against a mark of 80%, and the error in their log ratios is 81% of those ratios' size, against a mark of 50%. That is 3 of the 6 atoms that were planned, and the rest were left out for their cost and their little use in chips. Our damage may be among any element and has to last only a picosecond or less, whereas a measurement is put down to one element, and sees only defects that last far longer. The cause of the miss isn't known. These lowest pairs were each run for 0.5 ps at about 280 K and at 890 K. That of O in Al2O3 healed in one of its two runs, but the next lowest, at 23.7 eV, lasted, as did the other two.", "crystal_in_r²SCAN": {"name": "MgO (rock salt structure)", "axes_in_which_directions_are_indexed_Å": {"a": [4.195, 0.0, 0.0], "b": [0.0, 4.195, 0.0], "c": [0.0, 0.0, 4.195]}, "volume_per_atom_Å³": 9.23, "masses_Da": {"Mg": 24.3, "O": 16.0}, "shortest_distance_between_the_supercell's_images_Å": 12.9, "the_struck_atom's_bonds_Å": {"Mg": [2.1, 2.1, 2.1, 2.1, 2.1, 2.1]}, "the_struck_atom's_Bader_charge": -1.66, "mean_Bader_charges": {"Mg": 1.66, "O": -1.66}}, "threshold_in_r²SCAN_for_any_lasting_damage": {"least_found": {"eV": 19.7, "direction": "about 3° off [1 1 0], 44° from pointing at a bonded neighbour"}, "mean_over_random_directions": {"eV": 40.2, "standard_error_eV": 7.8, "standard_error_as_percent": 19, "directions": 6}}, "threshold_in_r²SCAN_for_a_vacancy_and_an_interstitial": {"least_found": {"eV": 19.7, "direction": "about 3° off [1 1 0], 44° from pointing at a bonded neighbour"}, "mean_over_random_directions": {"eV": 40.2, "standard_error_eV": 7.8, "standard_error_as_percent": 19, "directions": 6}}, "by_direction_in_r²SCAN": [{"direction": "about 3° off [1 0 0], 3° from pointing at a bonded neighbour", "unit_vector": [0.999, 0.048, 0.02], "for_any_lasting_damage_eV": 102.0, "for_a_vacancy_and_an_interstitial_eV": 102.0, "note": "The site that is emptied is one of Mg."}, {"direction": "about 3° off [1 1 1], 53° from pointing at a bonded neighbour", "unit_vector": [0.588, 0.535, 0.606], "for_any_lasting_damage_eV": 64.5, "for_a_vacancy_and_an_interstitial_eV": 64.5}, {"direction": "about 3° off [1 1 0], 44° from pointing at a bonded neighbour", "unit_vector": [0.715, 0.697, -0.051], "for_any_lasting_damage_eV": 19.7, "for_a_vacancy_and_an_interstitial_eV": 19.7}, {"direction": "about 3° off [2 1 1], 33° from pointing at a bonded neighbour", "unit_vector": [0.843, 0.365, 0.395], "for_any_lasting_damage_eV": 41.0, "for_a_vacancy_and_an_interstitial_eV": 41.0, "note": "With the plain file Mg, which other directions use, two Mg atoms came within 1.32 Å, where that file's repulsion is about 15% too weak, or more."}, {"direction": "random direction 1, along [−0.73 −0.14 −1], 37° from pointing at a bonded neighbour", "unit_vector": [-0.585, -0.109, -0.804], "for_any_lasting_damage_eV": 26.0, "for_a_vacancy_and_an_interstitial_eV": 26.0}, {"direction": "random direction 2, along [0.2 −0.44 1], 26° from pointing at a bonded neighbour", "unit_vector": [0.176, -0.398, 0.9], "for_any_lasting_damage_eV": 41.0, "for_a_vacancy_and_an_interstitial_eV": 41.0}, {"direction": "random direction 3, along [0.59 −0.85 −1], 46° from pointing at a bonded neighbour", "unit_vector": [0.407, -0.593, -0.694], "for_any_lasting_damage_eV": 34.2, "for_a_vacancy_and_an_interstitial_eV": 34.2}, {"direction": "random direction 4, along [−0.38 0.53 1], 33° from pointing at a bonded neighbour", "unit_vector": [-0.315, 0.447, 0.837], "for_any_lasting_damage_eV": 34.2, "for_a_vacancy_and_an_interstitial_eV": 34.2}, {"direction": "random direction 5, along [−0.24 −0.73 1], 37° from pointing at a bonded neighbour", "unit_vector": [-0.194, -0.577, 0.794], "for_any_lasting_damage_eV": 28.4, "for_a_vacancy_and_an_interstitial_eV": 28.4, "note": "In this direction the damage was watched three times as long as in others, since that of one kick had healed, or seemed to change, after the usual time."}, {"direction": "random direction 6, along [0.63 1 −0.58], 40° from pointing at a bonded neighbour", "unit_vector": [0.478, 0.761, -0.438], "for_any_lasting_damage_eV": 77.5, "for_a_vacancy_and_an_interstitial_eV": 77.5, "note": "With the plain file Mg, which other directions use, two Mg atoms came within 1.32 Å, where that file's repulsion is about 15% too weak, or more."}], "structures": {"about": "Lengths are in Å, positions are Cartesian, and atoms are counted from 0.", "primitive_cell": {"symbols": ["Mg", "O"], "cell": [[0.0, 2.0975, 2.0975], [2.0975, 0.0, 2.0975], [2.0975, 2.0975, 0.0]], "positions": [[0.0, 0.0, 0.0], [2.0975, 2.0975, 2.0975]]}, "struck_atom_of_the_primitive_cell": 1, "supercell_in_primitive_vectors": [[5, -2, -3], [3, 3, -2], [4, -2, 2]], "struck_atom_of_the_supercell": {"number": 1, "starts_at": [2.098, 2.098, 2.098]}}, "run_times": ["a leg of a r²SCAN trajectory in VASP, 127 runs (184 atoms): 335 to 7,385 s each on 32 vCPUs (AMD EPYC, Intel Xeon).", "r²SCAN relaxation after a trajectory, in VASP, 15 runs (184 atoms): 486 to 1,729 s each on 32 vCPUs (AMD EPYC, Intel Xeon)."]}